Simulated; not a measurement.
{"formula": "BaSr2Np3N8", "space_group": "R3m", "property": "magnetic ground state among collinear orders", "method": {"name": "r²SCAN", "program": "dft", "known_error": "On compounds of Ce, Yb and the actinides in our tests, it told rightly whether a magnet has a net moment or is an antiferromagnet in 29 of 41, and gave moments to 30 of 43 that have no magnetic order."}, "notes": ["The moments are spins alone, and a site's is that within a sphere whose radius is about 0.4 of its atom's shortest bond.", "A label such as N1 counts that element's sites, in the structure's order.", "The values with spin–orbit coupling rest on a further run, with no atom moved and the spins started along c. All the others leave it out. A small change in an actinide's spin doesn't show that the coupling matters little.", "A partly filled 5f shell has several states in r²SCAN, and a calculation can end in one that is up to 0.1 eV per atom above the lowest, with another gap and another ranking of the magnetic orders.", "The moments on neptunium are the spins alone, without the orbital moment, which opposes the spin and is usually as large or larger. The real moments on neptunium, and their order, may be quite different, or they may vanish.", "r²SCAN puts the filled 5f levels of neptunium too high and the empty ones too low, so the real gap may be much wider than r²SCAN's.", "With spin–orbit coupling a gap in r²SCAN is usually too narrow, so it needn't be nearer the real one than the gap without."], "caution": "Some of these results are doubtful; see the notes after them.", "values": {"magnetic_order": "ferrimagnetic", "kind_of_order_is_decided_in_this_method": false, "net_moment_μB_per_formula_unit": 1.0, "magnetisation_T": 0.046, "site_moments_μB": {"Np": [1.12, -1.15], "N1": -0.04, "N2": -0.04, "N3": [0.0, -0.1], "N4": [0.0, -0.1]}, "with_spin_orbit": {"sizes_of_spin_moments_μB": {"Np": 1.0}, "net_spin_moment_μB_per_formula_unit": 0.92}, "without_it_on_the_same_k_points": {"sizes_of_spin_moments_μB": {"Np": 1.13}, "net_spin_moment_μB_per_formula_unit": 1.0}, "list_of_orders": [{"order": "spins opposed in 2/3 of the Np–Np pairs at 3.49 Å, 2/3 at 6.04 Å and 1/3 at 6.29 Å", "energy_meV_per_magnetic_atom": -9.0}, {"order": "the ground state's order (spins opposed in 2/3 of the Np–Np pairs at 3.49 Å, 2/3 at 6.04 Å and 2/3 at 6.29 Å)", "energy_meV_per_magnetic_atom": -8.9}, {"order": "spins opposed in 2/3 of the Np–Np pairs at 3.49 Å, 1/3 at 6.04 Å and 1/3 at 6.29 Å", "energy_meV_per_magnetic_atom": -8.3}, {"order": "spins opposed in 1/3 of the Np–Np pairs at 3.49 Å, 2/3 at 6.04 Å and 2/3 at 6.29 Å", "energy_meV_per_magnetic_atom": -3.9}, {"order": "parallel spins", "energy_meV_per_magnetic_atom": 0}]}, "structure": {"cell": {"a": 6.977, "c": 17.875}, "sites": [["Ba", "3a", 0, 0, 0], ["Sr", "3a", 0, 0, 0.2306], ["Sr", "3a", 0, 0, 0.6175], ["Np", "9b", 0.167, 0.833, 0.4513], ["N", "3a", 0, 0, 0.3899], ["N", "3a", 0, 0, 0.8435], ["N", "9b", 0.138, 0.862, 0.7267], ["N", "9b", 0.1918, 0.8082, 0.1763]], "relaxed_in": "r²SCAN", "starting_structure": "a calculated one from the Alexandria database"}, "ground_state": {"method": "r²SCAN", "program": "dft", "energy_above_hull_meV_per_atom": 22}, "notes_on_the_results": {"notes": ["By their coarse meshes of k-points, the list's energies can be several meV off.", "The magnetic order is undecided, since the lowest states are too close to rank with confidence. One of them has opposed spins and no net moment, and the values are for another. Spins are opposed in 2/3 of the Np–Np pairs at 3.49 Å.", "No state is clearly lower than this one, of those found from ten collinear starts. The list's distances and energies, per Np, are from rougher runs with fewer k-points, on the structure relaxed from parallel spins. With the full k-points, and relaxed only where that promised a gain, this state lies 8.9 meV per Np below parallel spins. Relaxing this order promised next to no gain, so its structure is the one to which the parallel start relaxed. The list leaves out further states, from −3.9 up."]}}